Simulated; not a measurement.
{"formula": "Cs2ThW3O12", "space_group": "R-3m", "property": "effective masses", "method": {"name": "r²SCAN without spin–orbit coupling or phonons, as the bare bands' conductivity masses, averaged over each edge's carriers at 300 K", "program": "The DFT code and BoltzTraP2 26.3.1", "known_error": "We have no test on the bands of thorium, whose masses depend strongly on the functional."}, "notes": ["A carrier's mass is the harmonic mean over directions.", "The distance to the next band is the least at one k-point, among the states within 0.1 eV of the edge.", "Values are capped at 50 mₑ. A heavier mass is only rough, and the interpolation's noise can make it far too light.", "In reality an actinide's 5f bands are much changed by spin–orbit coupling and by correlation, which are left out, so the figures for any edge that is made of them are only a rough guide.", "Coordinates of k are in the reciprocal axes of the conventional cell.", "The remaining notes are on the crystal's structure and ground state.", "The gap in r²SCAN is typically 20 to 30% too narrow, by our tests.", "With spin–orbit coupling a gap in r²SCAN is usually too narrow, so it needn't be nearer the real one than the gap without."], "structure": {"cell": {"a": 7.394, "c": 19.232}, "sites": [["Cs", "6c", 0, 0, 0.3824], ["Th", "3a", 0, 0, 0], ["W", "9d", 0.5, 0, 0.5], ["O", "18h", 0.1218, 0.8782, 0.1763], ["O", "18h", 0.1463, 0.8537, 0.9304]], "relaxed_in": "r²SCAN", "starting_structure": "a calculated one from the Alexandria database"}, "values": {"electron_mass_mₑ": 1.2, "electron_masses_by_direction_mₑ": {"in the ab plane": 0.8, "along c": "over 50"}, "electron_density_of_states_mass_mₑ": 4.5, "effective_density_of_conduction_states_at_300_K_per_cm3": 2.4e+20, "conduction_bottom_at": "Γ", "distance_to_the_next_conduction_band_eV": 0.0, "hole_mass_mₑ": 2.2, "hole_masses_by_direction_mₑ": {"in the ab plane": 3.2, "along c": 1.4}, "hole_density_of_states_mass_mₑ": 2.4, "effective_density_of_valence_states_at_300_K_per_cm3": 9.4e+19, "valence_top_at": "zone-boundary point k = (0, 0, 1.5)", "distance_to_the_next_valence_band_eV": 0.16}, "ground_state": {"method": "r²SCAN", "program": "dft", "energy_above_hull_meV_per_atom": 60, "magnetic_order": "none"}, "notes_on_the_results": {"notes": ["The conduction band comes within 0.02 eV of its bottom at the zone-boundary point k = (0, 0, 1.5) too.", "Electrons, whose edge lies at Γ: 0.80 mₑ in the ab plane and 1300 along c, with a harmonic mean of 1.21. Their band comes within 0.02 eV of that edge at the zone-boundary point k = (0, 0, 1.5), where the gap counts as direct. Their density-of-states mass, with all bands and valleys, is 4.54 mₑ. Two bands meet at the edge, to within 5 meV."]}, "run_times": {"this_property": ["r²SCAN single point with band energies (18 atoms, 3×3×3 k-mesh, bands at 32 k-points): 22 s on 4 vCPUs (Intel Xeon).", "r²SCAN single point with band energies, 4 runs (18 atoms, 3×3×3 k-mesh): from 13 s (bands at 187 k-points) to 24 s (bands at 320 k-points) on 16 vCPUs (Intel Xeon), summing to 68 s.", "BoltzTraP2, band interpolation and Boltzmann transport (18 atoms, 8 bands, 404 irreducible k-points): 4 s on 4 vCPUs (AMD EPYC).", "Together these used 20 vCPU-minutes."]}}